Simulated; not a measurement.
{"formula": "Ca2Ir2ZnIn3", "space_group": "Cm", "property": "relaxed structure and formation energy", "method": {"name": "r²SCAN", "program": "our DFT code", "known_error": "On alloys and other crystals with few anions or none in our tests, it missed measured formation enthalpies by 0.05 eV per atom and volumes by 1.5% on average. Its competing phases and elements may have used any of our builds. Put on one zero, their energies agreed within 0.13 meV per atom in nine of ten, but about one magnetic run in fifty ended in another state."}, "notes": ["A learned potential took the relaxation's first steps, and DFT finished it. No distortion of lower symmetry was looked for, except any that an order of spins or orbitals brings, so the crystal may be unstable against one.", "The values with spin–orbit coupling rest on a further run, with no atom moved. All the others leave it out. In our tests on six compounds, our DFT code and VASP differed by 0.01 eV per atom on average in the coupling's effect on the formation energy.", "The hull is built from a list of measured and predicted phases of these elements, in the same method. Most of those were relaxed by a learned potential and then loosely by DFT, which in a few left the potential's cell as it was.", "In our tests the cohesive energies of 22 transition metals missed by 0.4 eV per atom on average, and a compound carries its elements' errors in proportion.", "The states at the Fermi level are averaged over about 0.1 eV.", "A label such as Ca1 counts that element's sites, in the structure's order.", "The formation energy is relative to fcc Ca, fcc Ir, hcp Zn and tetragonal In.", "Our list of phases has no other structure of this formula, so none was compared."], "values": {"formation_energy_eV_per_atom": -0.498, "energy_above_hull_meV_per_atom": 39, "cohesive_energy_eV_per_atom": 3.88, "band_gap_eV": 0.0, "states_at_fermi_level_per_eV_per_atom": 0.46, "unenhanced_sommerfeld_coefficient_mJ_per_K2_per_mol_of_atoms": 1.08, "density_g_per_cm3": 8.42, "volume_Å3_per_atom": 21.56, "magnetic_order": "none", "formation_energy_with_spin_orbit_eV_per_atom": -0.487, "band_gap_with_spin_orbit_eV": 0.0, "states_at_fermi_level_with_spin_orbit_per_eV_per_atom": 0.47, "dimensions_of_bonding": 3, "is_polar": true, "nearest_neighbours_Å": {"Ir–Zn": 2.63, "Ir–In": 2.71, "Ca–Ir": 2.92}, "neighbours": {"Ca1": "3 Ir (1 at 2.92 and 2 at 3.12 Å), 3 Zn (1 at 3.23 and 2 at 3.48 Å) and 7 In at 3.23 to 3.46 Å", "Ca2": "3 Ir (1 at 3.00 and 2 at 3.07 Å), 2 Zn at 3.25 Å and 8 In at 3.32 to 3.51 Å", "Ir1": "2 Zn at 2.63 Å, 4 In (1 at 2.71, 2 at 2.74 and 1 at 2.78 Å) and 3 Ca (1 at 2.92 and 2 at 3.12 Å)", "Ir2": "1 Zn at 2.68 Å, 5 In (2 at 2.72, 2 at 2.75 and 1 at 2.80 Å) and 3 Ca (1 at 3.00 and 2 at 3.07 Å)", "Zn": "3 Ir (2 at 2.63 and 1 at 2.68 Å), 4 In (2 at 3.02, 1 at 3.06 and 1 at 3.33 Å) and 5 Ca (1 at 3.23, 2 at 3.25 and 2 at 3.48 Å)", "In1": "3 Ir (2 at 2.75 and 1 at 2.78 Å), 4 In (2 at 3.13 and 2 at 3.15 Å) and 5 Ca (2 at 3.31, 1 at 3.44 and 2 at 3.51 Å)", "In2": "3 Ir (1 at 2.71 and 2 at 2.72 Å), 3 Zn (2 at 3.02 and 1 at 3.33 Å), 1 In at 3.15 Å and 5 Ca (2 at 3.23, 1 at 3.32 and 2 at 3.39 Å)", "In3": "3 Ir (2 at 2.74 and 1 at 2.80 Å), 1 Zn at 3.06 Å, 3 In (2 at 3.13 and 1 at 3.15 Å) and 5 Ca (2 at 3.38, 2 at 3.41 and 1 at 3.46 Å)"}, "shortest_distances_of_other_pairs_Å": {"Ca–Ca": 3.98}, "lowest_mixture_of_other_formulas": [{"formula": "CaIrIn2", "space_group": "Pnma", "share_of_atoms": 0.55, "formation_energy_eV_per_atom": -0.56, "structure_is_from": "the Materials Project"}, {"formula": "CaIr2Zn3", "space_group": "P6/mmm", "share_of_atoms": 0.225, "formation_energy_eV_per_atom": -0.429, "structure_is_by_analogy": true}, {"formula": "CaIn2", "space_group": "P6_3/mmc", "share_of_atoms": 0.15, "formation_energy_eV_per_atom": -0.594, "structure_is_from": "the Materials Project"}, {"formula": "Ca2Ir3Zn", "space_group": "Pmna", "share_of_atoms": 0.075, "formation_energy_eV_per_atom": -0.571, "structure_is_from": "our own calculations"}], "energy_above_that_mixture_meV_per_atom": 39}, "structure": {"cell": {"a": 10.454, "b": 4.206, "c": 7.843, "beta": 90.14}, "sites": [["Ca", "2a", 0, 0, 0], ["Ca", "2a", 0.1296, 0, 0.5238], ["Ir", "2a", 0.2791, 0, 1.001], ["Ir", "2a", 0.8427, 0, 0.511], ["Zn", "2a", 0.7247, 0, 0.8135], ["In", "2a", 0.4153, 0, 0.3063], ["In", "2a", 0.4157, 0, 0.7079], ["In", "2a", 0.7068, 0, 0.2031]], "relaxed_in": "r²SCAN", "before_relaxation": {"source": "a calculated one from the Open Quantum Materials Database", "space_group": "Cm", "cell": {"a": 10.493, "b": 4.232, "c": 7.921, "beta": 90.36}, "sites": [["Ca", "2a", 0, 0, 0], ["Ca", "2a", 0.1343, 0, 0.5223], ["Ir", "2a", 0.2818, 0, 0.9988], ["Ir", "2a", 0.8461, 0, 0.5107], ["Zn", "2a", 0.7227, 0, 0.8102], ["In", "2a", 0.4199, 0, 0.3055], ["In", "2a", 0.4222, 0, 0.7082], ["In", "2a", 0.7084, 0, 0.2016]]}}, "notes_on_the_results": {"notes": ["No lower state came from starting with parallel or opposed spins."]}, "run_times": {"relaxation_and_ground_state": ["The learned potential PET-MAD, first guess at the structure, which DFT may not use (8 atoms): 18 s on 4 vCPUs (AMD EPYC).", "Our DFT code, r²SCAN single point, 4 runs (8 atoms): from 25 s (60 k-points, spin-polarised) to 33 s (240 k-points, light settings) on 4 vCPUs (Intel Xeon), summing to 1.9 min.", "Our DFT code, r²SCAN single point, 9 runs: from 6 s (8 atoms, 225 k-points, spin-polarised, light settings) to 32 s (16 atoms, 120 k-points, spin-polarised, light settings) on 16 vCPUs, summing to 2.7 min.", "Our DFT code, r²SCAN relaxation, 2 runs (8 atoms): 12 s (240 k-points, 6 steps) and 29 s (540 k-points, 4 steps) on 16 vCPUs (AMD EPYC).", "Our DFT code, r²SCAN single point with band energies (8 atoms, 288 k-points, bands at 377 k-points): 16 s on 16 vCPUs (AMD EPYC).", "Our DFT code, r²SCAN single point with density of states (8 atoms, 108 k-points, 864-point k-mesh for the density of states): 11 s on 16 vCPUs (AMD EPYC).", "Our DFT code, r²SCAN+SOC single point with density of states (8 atoms, 108 k-points, 864-point k-mesh for the density of states): 77 s on 16 vCPUs (Intel Xeon).", "Together these used 91 vCPU-minutes."]}}